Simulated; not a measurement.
{"formula": "AlTe", "space_group": "C2/m", "property": "band gap", "method": {"name": "HSE06, without phonons or spin–orbit coupling, but for the values that name the coupling", "program": "dft", "known_error": "In our tests on 150 semiconductors to which it gave 1 to 4 eV, HSE06 missed the measured gap by 0.3 eV on average, and was up to about 1 eV too narrow in ionic ones."}, "notes": ["The change that spin–orbit coupling makes to the gap is from HSE06 made self-consistent with it.", "In our tests on 16 gaps under 4 eV, HSE06 with the coupling was 0.2 eV narrower than measured on average, and it can be 1 eV narrower in an ionic crystal.", "Coordinates of k are in the reciprocal axes of the conventional cell."], "structure": {"cell": {"a": 10.295, "b": 4.07, "c": 6.592, "beta": 102.91}, "sites": [["Al", "4i", 0.1136, 0, 0.4533], ["Te", "4i", 0.3283, 0, 0.7763]], "relaxed_in": "r²SCAN+rVV10", "starting_structure": "a calculated one from the Alexandria database"}, "values": {"band_gap_eV": 1.53, "gap_type": "indirect", "valence_top_at": "zone-boundary point k = (1, 0, 0)", "conduction_bottom_at": "zone-boundary point k = (0, 0, 0.5)", "least_direct_gap_eV": 1.9, "least_direct_gap_at": "zone-boundary point k = (1, 0, 0)", "band_gap_with_spin_orbit_eV": 1.48, "least_direct_gap_with_spin_orbit_eV": 1.84}, "ground_state": {"method": "r²SCAN+rVV10", "program": "dft", "energy_above_hull_meV_per_atom": 66, "band_gap_eV": 1.2, "band_gap_with_spin_orbit_eV": 1.14, "magnetic_order": "none"}, "notes_on_the_results": {"notes": ["The remaining notes are on the crystal's structure and ground state.", "The crystal's relaxation began in space group P-1 with 4 atoms in the primitive cell, and ended within 0.03 Å of the higher symmetry of space group C2/m.", "Another structure of this formula, one built by analogy with a form of GaTe, in space group C2/m too but with its atoms arranged differently, lies 63 meV per atom below the crystal."]}, "run_times": {"this_property": ["HSE06 single point with band energies, 2 runs (4 atoms, bands at 3 k-points): 7 s (36 k-points) and 13 s (120 k-points) on 16 vCPUs (Intel Xeon).", "HSE06+SOC single point with band energies (4 atoms, 36 k-points, bands at 3 k-points): 36 s on 16 vCPUs (Intel Xeon).", "Together these used 15 vCPU-minutes."]}}